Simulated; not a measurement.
{"formula": "Cs4Mn2PdF12", "space_group": "I4_1/amd", "property": "band gap", "method": {"name": "HSE06, without phonons or spin–orbit coupling", "program": "dft", "known_error": "In our tests on 44 magnetic insulators of 3d metals, HSE06 missed the measured gap, mostly an edge of absorption, by 0.7 eV on average, and was usually too wide."}, "notes": ["Whether the gap is direct is left open, since the calculated cell is nearly 4 copies of a smaller one, whose bands it folds together.", "Excitations within a partly filled d shell can absorb light far below this gap.", "The remaining notes are on the crystal's structure and ground state.", "r²SCAN+U can choose the wrong magnetic order, or give one to a crystal that really has none."], "structure": {"origin_choice": 2, "cell": {"a": 8.566, "c": 19.198}, "sites": [["Cs", "16f", 0.2581, 0, 0], ["Mn", "8e", 0, 0.25, 0.1231], ["Pd", "4a", 0, 0.75, 0.125], ["F", "8e", 0, 0.25, 0.0269], ["F", "8e", 0, 0.25, 0.2193], ["F", "16h", 0, 0.016, 0.8756], ["F", "16h", 0, 0.0368, 0.6269]], "relaxed_in": "r²SCAN+U (U = 1.7 eV on Mn)", "starting_structure": "a measured one from the Crystallography Open Database"}, "values": {"band_gap_eV": 3.57, "gap_type": null, "least_direct_gap_eV": null, "sizes_of_the_largest_moments_within_atomic_spheres_μB": {"Mn": 3.24}}, "ground_state": {"method": "r²SCAN+U", "program": "dft", "energy_above_hull_meV_per_atom": 25, "band_gap_eV": 1.76, "magnetic_order": "antiferromagnetic"}, "run_times": {"this_property": ["HSE06 single point with band energies (38 atoms, 16 k-points, bands at 2 k-points, spin-polarised): 91 s on 32 vCPUs (AMD EPYC)."]}}